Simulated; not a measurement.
{"series": "A molecule breaks one of a surface atom's bonds (the etchant: HF; the proton's relay: H₂O; the surface: Ge(100)-(2×1), with one H on each dimer atom; the site: 1; the bond: to *GeH (a dimer bond); the atom's bonds to the solid: 3)", "what_changes": "the atom's end groups", "about": "These values are gathered from the members' own records, and the series may have further members that aren't given here. A pair of members is compared in the methods that have both. The methods disagree on it if two put it in opposite orders, each by more than any stated margin, and it's otherwise too close to tell if one is within that margin. Signs are counted likewise. A percentage is null where the mean size is within the margin. Agreement between methods doesn't show that they're right.", "quantities": [{"quantity": "the barrier from the lowest earlier minimum on the surface to the saddle, in eV", "methods_and_checks": ["Plane-wave PAW DFT on slabs in VASP 6.6.1, with no zero-point terms. A learned potential proposed the structures, r²SCAN+rVV10 converged them, and any other method is a single point on those. Where 17 saddles from the same search were set against experiments, mostly for small molecules on silicon and metals, r²SCAN+rVV10's energy from the gas was off by 0.38 eV on average (70% of their mean size), and too low in 16. Against seven measured activation energies of eliminations from silanes, halodisilanes and germanes in the gas, r²SCAN+rVV10 with zero-point terms was off by 0.18 eV on average (8%), and missed our mark on the changes between like reactions (0.28 eV off, or about 100% of their mean size). On those molecules ωB97M-V (7%) and CCSD(T) (5%) met our marks. The highest step of one atom's removal didn't predict the measured activation energies of eight whole etches of Si and SiO₂, and missed our mark. Three of those, all by halogens or their atoms, had a stage for which no path to a stable product was found, and the other five were off by 0.8 eV on average (about 80%). These checks, and any counts of repeated searches, are from calculations in our DFT code, another code. The quickest 26 of 28 steps that were searched afresh in both codes had the same sort of outcome, though in one a search found only a part of the path. Their r²SCAN+rVV10 barriers and other energies differed by a mean 0.018 eV (under 2%), and by at most 0.05 eV but for two reaction energies (0.13 and 0.28 eV), whose searches probably found different products. The other 2 weren't compared. RPBE has no dispersion term, so can put a state that dispersion binds, as it does a large adsorbed molecule, far too high. The methods' agreement is therefore also counted without it. A value “on a cluster” is a hybrid's on the slab, corrected to the named method on a cluster that is cut from it, and so isn't independent of that hybrid's."], "members": [{"member": "F", "r²SCAN+rVV10": 1.36, "HSE06-D3(BJ)": 1.46, "rev-vdW-DF2": 1.27, "RPBE": 1.36, "ωB97M-V on a cluster": 1.46}, {"member": "H", "r²SCAN+rVV10": 1.55, "HSE06-D3(BJ)": 1.58, "rev-vdW-DF2": 1.37, "RPBE": 1.35, "ωB97M-V on a cluster": 1.64}], "agreement": {"margin": 0.03, "all methods but RPBE and ωB97M-V on a cluster": {"on_each_member's_sign": {"agree": 2, "disagree": 0}, "on_each_pair's_order": {"agree": 1, "disagree": 0}}, "all methods": {"on_each_member's_sign": {"agree": 2, "disagree": 0}, "on_each_pair's_order": {"agree": 0, "disagree": 0, "too_close_to_tell": 1}}, "HSE06-D3(BJ) against r²SCAN+rVV10": {"on_each_member's_sign": {"agree": 2, "disagree": 0}, "on_each_pair's_order": {"agree": 1, "disagree": 0}, "mean_difference": 0.065, "mean_absolute_difference_as_percent_of_the_mean_size": 4.5, "mean_absolute_difference_in_changes_between_members_as_percent_of_their_mean_size": 36.8}, "rev-vdW-DF2 against r²SCAN+rVV10": {"on_each_member's_sign": {"agree": 2, "disagree": 0}, "on_each_pair's_order": {"agree": 1, "disagree": 0}, "mean_difference": -0.135, "mean_absolute_difference_as_percent_of_the_mean_size": 9.3, "mean_absolute_difference_in_changes_between_members_as_percent_of_their_mean_size": 47.4}, "RPBE against r²SCAN+rVV10": {"on_each_member's_sign": {"agree": 2, "disagree": 0}, "on_each_pair's_order": {"agree": 0, "disagree": 0, "too_close_to_tell": 1}, "mean_difference": -0.1, "mean_absolute_difference_as_percent_of_the_mean_size": 6.9, "mean_absolute_difference_in_changes_between_members_as_percent_of_their_mean_size": 105.3}, "ωB97M-V on a cluster against r²SCAN+rVV10": {"on_each_member's_sign": {"agree": 2, "disagree": 0}, "on_each_pair's_order": {"agree": 1, "disagree": 0}, "mean_difference": 0.095, "mean_absolute_difference_as_percent_of_the_mean_size": 6.5, "mean_absolute_difference_in_changes_between_members_as_percent_of_their_mean_size": 5.3}}}, {"quantity": "the largest rise on the whole way from the reactants to the products, any desorption included, in eV", "methods_and_checks": ["Plane-wave PAW DFT on slabs in VASP 6.6.1, with no zero-point terms. A learned potential proposed the structures, r²SCAN+rVV10 converged them, and any other method is a single point on those. Where 17 saddles from the same search were set against experiments, mostly for small molecules on silicon and metals, r²SCAN+rVV10's energy from the gas was off by 0.38 eV on average (70% of their mean size), and too low in 16. Against seven measured activation energies of eliminations from silanes, halodisilanes and germanes in the gas, r²SCAN+rVV10 with zero-point terms was off by 0.18 eV on average (8%), and missed our mark on the changes between like reactions (0.28 eV off, or about 100% of their mean size). On those molecules ωB97M-V (7%) and CCSD(T) (5%) met our marks. The highest step of one atom's removal didn't predict the measured activation energies of eight whole etches of Si and SiO₂, and missed our mark. Three of those, all by halogens or their atoms, had a stage for which no path to a stable product was found, and the other five were off by 0.8 eV on average (about 80%). These checks, and any counts of repeated searches, are from calculations in our DFT code, another code. The quickest 26 of 28 steps that were searched afresh in both codes had the same sort of outcome, though in one a search found only a part of the path. Their r²SCAN+rVV10 barriers and other energies differed by a mean 0.018 eV (under 2%), and by at most 0.05 eV but for two reaction energies (0.13 and 0.28 eV), whose searches probably found different products. The other 2 weren't compared. RPBE has no dispersion term, so can put a state that dispersion binds, as it does a large adsorbed molecule, far too high. The methods' agreement is therefore also counted without it. A value “on a cluster” is a hybrid's on the slab, corrected to the named method on a cluster that is cut from it, and so isn't independent of that hybrid's."], "members": [{"member": "F", "r²SCAN+rVV10": 1.36, "HSE06-D3(BJ)": 1.46, "rev-vdW-DF2": 1.27, "RPBE": 1.36, "ωB97M-V on a cluster": 1.46}, {"member": "H", "r²SCAN+rVV10": 1.55, "HSE06-D3(BJ)": 1.58, "rev-vdW-DF2": 1.37, "RPBE": 1.35, "ωB97M-V on a cluster": 1.64}], "agreement": {"margin": 0.03, "all methods but RPBE and ωB97M-V on a cluster": {"on_each_member's_sign": {"agree": 2, "disagree": 0}, "on_each_pair's_order": {"agree": 1, "disagree": 0}}, "all methods": {"on_each_member's_sign": {"agree": 2, "disagree": 0}, "on_each_pair's_order": {"agree": 0, "disagree": 0, "too_close_to_tell": 1}}, "HSE06-D3(BJ) against r²SCAN+rVV10": {"on_each_member's_sign": {"agree": 2, "disagree": 0}, "on_each_pair's_order": {"agree": 1, "disagree": 0}, "mean_difference": 0.065, "mean_absolute_difference_as_percent_of_the_mean_size": 4.5, "mean_absolute_difference_in_changes_between_members_as_percent_of_their_mean_size": 36.8}, "rev-vdW-DF2 against r²SCAN+rVV10": {"on_each_member's_sign": {"agree": 2, "disagree": 0}, "on_each_pair's_order": {"agree": 1, "disagree": 0}, "mean_difference": -0.135, "mean_absolute_difference_as_percent_of_the_mean_size": 9.3, "mean_absolute_difference_in_changes_between_members_as_percent_of_their_mean_size": 47.4}, "RPBE against r²SCAN+rVV10": {"on_each_member's_sign": {"agree": 2, "disagree": 0}, "on_each_pair's_order": {"agree": 0, "disagree": 0, "too_close_to_tell": 1}, "mean_difference": -0.1, "mean_absolute_difference_as_percent_of_the_mean_size": 6.9, "mean_absolute_difference_in_changes_between_members_as_percent_of_their_mean_size": 105.3}, "ωB97M-V on a cluster against r²SCAN+rVV10": {"on_each_member's_sign": {"agree": 2, "disagree": 0}, "on_each_pair's_order": {"agree": 1, "disagree": 0}, "mean_difference": 0.095, "mean_absolute_difference_as_percent_of_the_mean_size": 6.5, "mean_absolute_difference_in_changes_between_members_as_percent_of_their_mean_size": 5.3}}}, {"quantity": "the saddle's energy from the gas, in eV", "methods_and_checks": ["Plane-wave PAW DFT on slabs in VASP 6.6.1, with no zero-point terms. A learned potential proposed the structures, r²SCAN+rVV10 converged them, and any other method is a single point on those. Where 17 saddles from the same search were set against experiments, mostly for small molecules on silicon and metals, r²SCAN+rVV10's energy from the gas was off by 0.38 eV on average (70% of their mean size), and too low in 16. Against seven measured activation energies of eliminations from silanes, halodisilanes and germanes in the gas, r²SCAN+rVV10 with zero-point terms was off by 0.18 eV on average (8%), and missed our mark on the changes between like reactions (0.28 eV off, or about 100% of their mean size). On those molecules ωB97M-V (7%) and CCSD(T) (5%) met our marks. The highest step of one atom's removal didn't predict the measured activation energies of eight whole etches of Si and SiO₂, and missed our mark. Three of those, all by halogens or their atoms, had a stage for which no path to a stable product was found, and the other five were off by 0.8 eV on average (about 80%). These checks, and any counts of repeated searches, are from calculations in our DFT code, another code. The quickest 26 of 28 steps that were searched afresh in both codes had the same sort of outcome, though in one a search found only a part of the path. Their r²SCAN+rVV10 barriers and other energies differed by a mean 0.018 eV (under 2%), and by at most 0.05 eV but for two reaction energies (0.13 and 0.28 eV), whose searches probably found different products. The other 2 weren't compared. RPBE has no dispersion term, so can put a state that dispersion binds, as it does a large adsorbed molecule, far too high. The methods' agreement is therefore also counted without it. A value “on a cluster” is a hybrid's on the slab, corrected to the named method on a cluster that is cut from it, and so isn't independent of that hybrid's."], "members": [{"member": "F", "r²SCAN+rVV10": 0.24, "HSE06-D3(BJ)": 0.48, "rev-vdW-DF2": 0.26, "RPBE": 1.13, "ωB97M-V on a cluster": 0.52}, {"member": "H", "r²SCAN+rVV10": 0.7, "HSE06-D3(BJ)": 0.86, "rev-vdW-DF2": 0.63, "RPBE": 1.34, "ωB97M-V on a cluster": 0.91}], "agreement": {"margin": 0.03, "all methods but RPBE and ωB97M-V on a cluster": {"on_each_member's_sign": {"agree": 2, "disagree": 0}, "on_each_pair's_order": {"agree": 1, "disagree": 0}}, "all methods": {"on_each_member's_sign": {"agree": 2, "disagree": 0}, "on_each_pair's_order": {"agree": 1, "disagree": 0}}, "HSE06-D3(BJ) against r²SCAN+rVV10": {"on_each_member's_sign": {"agree": 2, "disagree": 0}, "on_each_pair's_order": {"agree": 1, "disagree": 0}, "mean_difference": 0.2, "mean_absolute_difference_as_percent_of_the_mean_size": 42.6, "mean_absolute_difference_in_changes_between_members_as_percent_of_their_mean_size": 17.4}, "rev-vdW-DF2 against r²SCAN+rVV10": {"on_each_member's_sign": {"agree": 2, "disagree": 0}, "on_each_pair's_order": {"agree": 1, "disagree": 0}, "mean_difference": -0.025, "mean_absolute_difference_as_percent_of_the_mean_size": 9.6, "mean_absolute_difference_in_changes_between_members_as_percent_of_their_mean_size": 19.6}, "RPBE against r²SCAN+rVV10": {"on_each_member's_sign": {"agree": 2, "disagree": 0}, "on_each_pair's_order": {"agree": 1, "disagree": 0}, "mean_difference": 0.765, "mean_absolute_difference_as_percent_of_the_mean_size": 162.8, "mean_absolute_difference_in_changes_between_members_as_percent_of_their_mean_size": 54.3}, "ωB97M-V on a cluster against r²SCAN+rVV10": {"on_each_member's_sign": {"agree": 2, "disagree": 0}, "on_each_pair's_order": {"agree": 1, "disagree": 0}, "mean_difference": 0.245, "mean_absolute_difference_as_percent_of_the_mean_size": 52.1, "mean_absolute_difference_in_changes_between_members_as_percent_of_their_mean_size": 15.2}}}, {"quantity": "the adsorption energy, in eV", "methods_and_checks": ["Plane-wave PAW DFT on slabs in VASP 6.6.1, with no zero-point terms. A learned potential proposed the structures, r²SCAN+rVV10 converged them, and any other method is a single point on those. Where 17 saddles from the same search were set against experiments, mostly for small molecules on silicon and metals, r²SCAN+rVV10's energy from the gas was off by 0.38 eV on average (70% of their mean size), and too low in 16. Against seven measured activation energies of eliminations from silanes, halodisilanes and germanes in the gas, r²SCAN+rVV10 with zero-point terms was off by 0.18 eV on average (8%), and missed our mark on the changes between like reactions (0.28 eV off, or about 100% of their mean size). On those molecules ωB97M-V (7%) and CCSD(T) (5%) met our marks. The highest step of one atom's removal didn't predict the measured activation energies of eight whole etches of Si and SiO₂, and missed our mark. Three of those, all by halogens or their atoms, had a stage for which no path to a stable product was found, and the other five were off by 0.8 eV on average (about 80%). These checks, and any counts of repeated searches, are from calculations in our DFT code, another code. The quickest 26 of 28 steps that were searched afresh in both codes had the same sort of outcome, though in one a search found only a part of the path. Their r²SCAN+rVV10 barriers and other energies differed by a mean 0.018 eV (under 2%), and by at most 0.05 eV but for two reaction energies (0.13 and 0.28 eV), whose searches probably found different products. The other 2 weren't compared. RPBE has no dispersion term, so can put a state that dispersion binds, as it does a large adsorbed molecule, far too high. The methods' agreement is therefore also counted without it. A value “on a cluster” is a hybrid's on the slab, corrected to the named method on a cluster that is cut from it, and so isn't independent of that hybrid's."], "members": [{"member": "F", "r²SCAN+rVV10": -1.12, "HSE06-D3(BJ)": -0.98, "rev-vdW-DF2": -1.01, "RPBE": -0.23, "ωB97M-V on a cluster": -0.94}, {"member": "H", "r²SCAN+rVV10": -0.85, "HSE06-D3(BJ)": -0.73, "rev-vdW-DF2": -0.74, "RPBE": -0.01, "ωB97M-V on a cluster": -0.73}], "agreement": {"margin": 0.03, "all methods but RPBE and ωB97M-V on a cluster": {"on_each_member's_sign": {"agree": 2, "disagree": 0}, "on_each_pair's_order": {"agree": 1, "disagree": 0}}, "all methods": {"on_each_member's_sign": {"agree": 1, "disagree": 0, "too_close_to_tell": 1}, "on_each_pair's_order": {"agree": 1, "disagree": 0}}, "HSE06-D3(BJ) against r²SCAN+rVV10": {"on_each_member's_sign": {"agree": 2, "disagree": 0}, "on_each_pair's_order": {"agree": 1, "disagree": 0}, "mean_difference": 0.13, "mean_absolute_difference_as_percent_of_the_mean_size": 13.2, "mean_absolute_difference_in_changes_between_members_as_percent_of_their_mean_size": 7.4}, "rev-vdW-DF2 against r²SCAN+rVV10": {"on_each_member's_sign": {"agree": 2, "disagree": 0}, "on_each_pair's_order": {"agree": 1, "disagree": 0}, "mean_difference": 0.11, "mean_absolute_difference_as_percent_of_the_mean_size": 11.2, "mean_absolute_difference_in_changes_between_members_as_percent_of_their_mean_size": 0.0}, "RPBE against r²SCAN+rVV10": {"on_each_member's_sign": {"agree": 1, "disagree": 0, "too_close_to_tell": 1}, "on_each_pair's_order": {"agree": 1, "disagree": 0}, "mean_difference": 0.865, "mean_absolute_difference_as_percent_of_the_mean_size": 87.8, "mean_absolute_difference_in_changes_between_members_as_percent_of_their_mean_size": 18.5}, "ωB97M-V on a cluster against r²SCAN+rVV10": {"on_each_member's_sign": {"agree": 2, "disagree": 0}, "on_each_pair's_order": {"agree": 1, "disagree": 0}, "mean_difference": 0.15, "mean_absolute_difference_as_percent_of_the_mean_size": 15.2, "mean_absolute_difference_in_changes_between_members_as_percent_of_their_mean_size": 22.2}}}, {"quantity": "the reaction energy, in eV", "methods_and_checks": ["Plane-wave PAW DFT on slabs in VASP 6.6.1, with no zero-point terms. A learned potential proposed the structures, r²SCAN+rVV10 converged them, and any other method is a single point on those. Where 17 saddles from the same search were set against experiments, mostly for small molecules on silicon and metals, r²SCAN+rVV10's energy from the gas was off by 0.38 eV on average (70% of their mean size), and too low in 16. Against seven measured activation energies of eliminations from silanes, halodisilanes and germanes in the gas, r²SCAN+rVV10 with zero-point terms was off by 0.18 eV on average (8%), and missed our mark on the changes between like reactions (0.28 eV off, or about 100% of their mean size). On those molecules ωB97M-V (7%) and CCSD(T) (5%) met our marks. The highest step of one atom's removal didn't predict the measured activation energies of eight whole etches of Si and SiO₂, and missed our mark. Three of those, all by halogens or their atoms, had a stage for which no path to a stable product was found, and the other five were off by 0.8 eV on average (about 80%). These checks, and any counts of repeated searches, are from calculations in our DFT code, another code. The quickest 26 of 28 steps that were searched afresh in both codes had the same sort of outcome, though in one a search found only a part of the path. Their r²SCAN+rVV10 barriers and other energies differed by a mean 0.018 eV (under 2%), and by at most 0.05 eV but for two reaction energies (0.13 and 0.28 eV), whose searches probably found different products. The other 2 weren't compared. RPBE has no dispersion term, so can put a state that dispersion binds, as it does a large adsorbed molecule, far too high. The methods' agreement is therefore also counted without it. A value “on a cluster” is a hybrid's on the slab, corrected to the named method on a cluster that is cut from it, and so isn't independent of that hybrid's."], "members": [{"member": "F", "r²SCAN+rVV10": -0.67, "HSE06-D3(BJ)": -0.5, "rev-vdW-DF2": -0.54, "RPBE": -0.17, "ωB97M-V on a cluster": -0.65}, {"member": "H", "note": "It's to the lowest product found. The path's own is -0.34 eV in r²SCAN+rVV10. ", "r²SCAN+rVV10": -0.45, "HSE06-D3(BJ)": -0.3, "rev-vdW-DF2": -0.36, "RPBE": 0.0}], "agreement": {"margin": 0.03, "all methods but RPBE and ωB97M-V on a cluster": {"on_each_member's_sign": {"agree": 2, "disagree": 0}, "on_each_pair's_order": {"agree": 1, "disagree": 0}}, "all methods": {"on_each_member's_sign": {"agree": 1, "disagree": 0, "too_close_to_tell": 1}, "on_each_pair's_order": {"agree": 1, "disagree": 0}}, "HSE06-D3(BJ) against r²SCAN+rVV10": {"on_each_member's_sign": {"agree": 2, "disagree": 0}, "on_each_pair's_order": {"agree": 1, "disagree": 0}, "mean_difference": 0.16, "mean_absolute_difference_as_percent_of_the_mean_size": 28.6, "mean_absolute_difference_in_changes_between_members_as_percent_of_their_mean_size": 9.1}, "rev-vdW-DF2 against r²SCAN+rVV10": {"on_each_member's_sign": {"agree": 2, "disagree": 0}, "on_each_pair's_order": {"agree": 1, "disagree": 0}, "mean_difference": 0.11, "mean_absolute_difference_as_percent_of_the_mean_size": 19.6, "mean_absolute_difference_in_changes_between_members_as_percent_of_their_mean_size": 18.2}, "RPBE against r²SCAN+rVV10": {"on_each_member's_sign": {"agree": 1, "disagree": 0, "too_close_to_tell": 1}, "on_each_pair's_order": {"agree": 1, "disagree": 0}, "mean_difference": 0.475, "mean_absolute_difference_as_percent_of_the_mean_size": 84.8, "mean_absolute_difference_in_changes_between_members_as_percent_of_their_mean_size": 22.7}}}]}